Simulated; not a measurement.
{"formula": "Li2PuSe3", "space_group": "C2/m", "property": "orbital make-up of the electronic states", "method": {"name": "r²SCAN, with Löwdin's projections of the states", "program": "our DFT code", "known_error": "In our tests on 61 crystals, our DFT code and VASP agreed within 0.05 eV on a centre and 1 point on a share nine times in ten, but another choice of orbitals often changes a share by 10 to 60% of itself, and typically moves a centre by 0.1 eV, or by 0.3 for an early metal's d and 0.7 for a metal's p."}, "notes": ["Our DFT code projects the states on free atoms' orbitals, made orthogonal by Löwdin's method, and our own script averages over energy, so counts and shares are approximate.", "A shell's centre is the mean energy of the middle 80% of its filled states, over all its element's atoms, and its marks are the means around their 10% and 90% points. Its count includes its share of the bonds, so a formally empty shell has one too.", "Energies are from the valence-band top, and states are counted down to −12 eV, or −17 for Pu 6d and Se 4p. A shell may have gaps between its marks, so its centre is a mean and needn't be a level. Weight in a distant band can pull a mark far out, and the centre too.", "In reality the 5f states of Pu are much changed by spin–orbit coupling and by correlation, which are left out, so their figures are only a rough guide.", "The shares of the highest filled and the lowest empty state are means over any states that are degenerate with them. Those within 0.3 eV can differ, since a flatter band nearby can outweigh that state.", "The rest of the states lies in shells that aren't named, such as most elements' outer s, or in no orbital, as between the atoms. Most metals' empty p shells aren't projected on, so their neighbours' counts and shares take in part of that weight.", "The d shell of Pu is wide enough to take in part of the neighbours' states, so its weight in the filled states can be too high.", "These states are calculated without spin–orbit coupling, which would split Se 4p.", "The remaining notes are on the crystal's structure and ground state.", "A partly filled 5f shell has several states in r²SCAN, and a calculation can end in one that is up to 0.1 eV per atom above the lowest, with another gap and another ranking of the magnetic orders.", "r²SCAN puts the filled 5f levels of plutonium too high and the empty ones too low, so the real gap may be much wider than r²SCAN's.", "r²SCAN can choose the wrong magnetic order, or give one to a crystal that really has none."], "caution": "The crystal's structure or ground state is in some doubt; see the notes after the results.", "structure": {"cell": {"a": 6.971, "b": 12.252, "c": 6.809, "beta": 110.22}, "sites": [["Li", "2a", 0, 0, 0], ["Li", "2d", 0, 0.5, 0.5], ["Li", "4g", 0, 0.3309, 0], ["Pu", "4h", 0, 0.166, 0.5], ["Se", "4i", 0.2424, 0, 0.7531], ["Se", "8j", 0.2488, 0.17, 0.2519]], "relaxed_in": "r²SCAN", "starting_structure": "a calculated one from the Open Quantum Materials Database"}, "values": {"filled_shells": {"Pu 6d": {"electrons_per_atom": 2.4, "centre_eV": null, "lower_mark_eV": null, "upper_mark_eV": -1.2}, "Pu 5f": {"electrons_per_atom": 5.1, "centre_eV": -1.31, "lower_mark_eV": -2.1, "upper_mark_eV": -0.3}, "Se 4p": {"electrons_per_atom": 4.7, "centre_eV": -1.77, "lower_mark_eV": -3.1, "upper_mark_eV": -0.6}}, "shares_within_0.3_eV_of_the_valence_band_top_percent": {"Se 4p": 49, "Pu 5f": 47, "Pu 6d": 1, "the rest": 2}, "shares_within_0.3_eV_of_the_conduction_band_bottom_percent": {"Pu 5f": 85, "Se 4p": 11, "Pu 6d": 2, "the rest": 2}, "shares_of_the_highest_filled_state_percent": {"Se 4p": 64, "Pu 5f": 33, "the rest": 3}, "shares_of_the_lowest_empty_state_percent": {"Pu 5f": 96, "Se 4p": 3, "the rest": 1}}, "ground_state": {"method": "r²SCAN", "program": "our DFT code", "energy_above_hull_meV_per_atom": 18, "magnetic_order": "antiferromagnetic", "kind_of_order_is_decided_in_this_method": false}, "notes_on_the_results": {"notes": ["Part of Pu 6d lies far down, among the s bands, which pull its lower mark down to −11.9 eV, and can pull its centre too, which comes out at −3.94 eV, so neither is given as a value.", "The remaining notes are on the crystal's structure and ground state.", "The ground state's moments on plutonium are the spins alone, without the orbital moments that spin–orbit coupling brings. The real moments on plutonium, and their order, may be quite different, or they may vanish.", "The magnetic order is undecided, since the lowest states are too close to rank with confidence.", "The gap depends on the order: in r²SCAN and on the same k-points, another state, with a net moment of 4.0 μB per formula unit, has a gap that is 0.17 eV narrower.", "The ground state's band edges weren't searched for again with spin–orbit coupling, so its gap with that may be too wide."]}, "run_times": {"this_property": ["Our DFT code, r²SCAN single point with density of states (24 atoms, 75 k-points, 500-point k-mesh for the density of states, spin-polarised): 2.6 min on 16 vCPUs (Intel Xeon)."]}}